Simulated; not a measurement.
{"formula": "ZrTa2Pd9", "space_group": "I4/mmm", "property": "plasma frequency and Fermi velocity", "method": {"name": "r²SCAN", "program": "The DFT code and BoltzTraP2 26.3.1", "known_error": "In our tests on 28 metals, its plasma frequencies missed the measured ones by 13% in the median and were mostly too high, most of all in the magnets Fe and FeSn, at 1.7 and 2.6 times the measured."}, "notes": ["BoltzTraP2 interpolated the bands from 119 irreducible k-points. The sums over the Fermi surface are at 300 K, without spin–orbit coupling. The plasma frequency is Drude's, unscreened. All electrons are taken to have one mean free path λ, which isn't calculated. Correlations that make electrons heavier are left out."], "values": {"plasma_frequency_eV": 4.23, "rms_fermi_velocity_1e5_m_per_s": 5.83, "resistivity_times_mean_free_path_1e-16_ohm_m2": 17.0, "lowest_plasma_frequency_eV": 3.02, "highest_plasma_frequency_eV": 4.72, "resistivity_times_mean_free_path_along_best_axis_1e-16_ohm_m2": 13.4, "resistivity_times_mean_free_path_along_worst_axis_1e-16_ohm_m2": 36.8}, "structure": {"cell": {"a": 3.923, "c": 24.155}, "sites": [["Zr", "2a", 0, 0, 0], ["Ta", "4e", 0, 0, 0.333], ["Pd", "2b", 0, 0, 0.5], ["Pd", "4d", 0, 0.5, 0.25], ["Pd", "4e", 0, 0, 0.1685], ["Pd", "8g", 0, 0.5, 0.0869]], "relaxed_in": "r²SCAN", "starting_structure": "a calculated one, made by putting other elements into a structure from the Materials Project or the Crystallography Open Database and relaxing it with the learned potential PET-OMat"}, "ground_state": {"method": "r²SCAN", "program": "dft", "energy_above_hull_meV_per_atom": 14, "magnetic_order": "none"}, "notes_on_the_results": {"notes": ["The plasma frequency is 4.72 eV in the ab plane and 3.02 along c, with a root mean square of 4.23. On their own k-mesh, these sums have 0.31 states per eV and atom at the Fermi level.", "The resistivity times λ is 13.4 × 10⁻¹⁶ Ω m² in the ab plane and 36.8 along c, with a harmonic mean of 17.0."]}, "run_times": {"this_property": ["r²SCAN single point with band energies (12 atoms, 256 k-points, bands at 51 k-points): 26 s on 4 vCPUs (AMD EPYC).", "r²SCAN single point with band energies, 2 runs (12 atoms, 256 k-points): 11 s (bands at 119 k-points) and 29 s (bands at 320 k-points) on 16 vCPUs (AMD EPYC).", "BoltzTraP2, band interpolation and Boltzmann transport, 2 runs (12 atoms, 9 bands): 5 s (51 irreducible k-points) and 7 s (119 irreducible k-points) on 4 vCPUs (AMD EPYC).", "Together these used 13 vCPU-minutes."]}}